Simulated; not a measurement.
{"formula": "LiMnTeO6", "space_group": "P312", "property": "optical response and colour of a metal", "method": {"name": "r²SCAN", "program": "dft", "known_error": "In our tests on 21 metals, its reflectance near 633 nm missed the measured one by 4 percentage points in the median, but by 19 to 28 in copper, TiN and AuAl₂, and in an earlier test by 38 in VN."}, "notes": ["The spectrum is that of independent particles, without local fields or spin–orbit coupling. The free electrons' damping isn't calculated, but taken as 0.1 eV. The transitions between bands are smeared by 0.1 eV, and their lifetimes, which would smooth peaks and dips, are left out.", "A reflectance is a flat surface's at normal incidence, and the colour is that of its mirror reflection in daylight. They and ε are means over polarisations. The film is free-standing and has that mean ε, and the sunlight is AM1.5G. The sphere is far smaller than the wavelength, and a value for a range is a mean over photon energy.", "These are the figures of the magnetic order that is given, and can change much with that order. The plasma energy and colour can be far off if the moments are false.", "The lowest plasmon is taken as the first energy at which ε₁ rises through zero with an ε₂ under 2, or under 5 if that zero is sharp. The strongest peak of energy loss can lie far higher.", "The remaining notes are on the crystal's structure and ground state.", "Without a U, r²SCAN can turn an insulating oxide or halide with moments into a metal.", "r²SCAN can give a metal moments that are too large, or that the real one lacks, and can choose the wrong order."], "values": {"unscreened_plasma_energy_of_free_electrons_eV": 1.42, "least_unscreened_plasma_energy_over_polarisations_eV": 1.12, "polarisation_of_plasmon_and_onset": "along c", "lowest_plasmon_eV": 1.18, "interband_onset_eV": null, "width_of_clear_window_above_plasmon_eV": 0.3, "reflectance_percent": {"450 nm": 20, "550 nm": 14, "633 nm": 11, "650 nm": 11}, "permittivity_at_633_nm": {"ε1": 4.0, "ε2": 0.51}, "interband_ε2": {"0.5 eV": 9.4, "0.75 eV": 6.4, "1 eV": 3.1, "1.25 eV": 2.2, "1.5 eV": 0.94, "2 eV": 0.44, "3 eV": 1.7, "5 eV": 4.3}, "colour_CIELAB": {"L*": 44, "a*": 0, "b*": -12, "C*": 12}, "sunlight_absorbed_by_an_opaque_piece_percent": 81, "daylight_through_a_10_nm_film_percent": 92, "width_of_hyperbolic_range_eV": 0.0, "absorption_of_a_small_sphere_in_water_um2_per_um3": {"400 to 700 nm": 2.1, "700 to 1350 nm": 9.2}, "mean_interband_ε2_from_800_to_2500_nm": 4.0}, "structure": {"cell": {"a": 4.994, "c": 4.518}, "sites": [["Li", "1a", 0, 0, 0], ["Mn", "1d", "1/3", "2/3", 0.5], ["Te", "1f", "2/3", "1/3", 0.5], ["O", "6l", 0.0079, 0.3667, 0.7292]], "relaxed_in": "r²SCAN", "starting_structure": "a calculated one from the Open Quantum Materials Database"}, "ground_state": {"method": "r²SCAN", "program": "dft", "energy_above_hull_meV_per_atom": 135, "magnetic_order": "ferromagnetic"}, "notes_on_the_results": {"notes": ["The free electrons' plasma energy is 1.42 eV (1.1 across c and 1.9 along c). The plasmon is given for light polarised along c, where the crystal conducts best. With the transitions between bands, the lowest plasmon lies at 1.18 eV, where that polarisation's ε₁ rises through zero and ε₂, with the free electrons' part, is 0.97. By axis, the lowest plasmons are: none under 8 eV (a zero at 0.38 eV is too damped) across c and 1.18 eV along c.", "Up to 8 eV, the mean ε₂ of the transitions between bands has local peaks of 5.3 at 4.0 eV, 5.3 at 5.6 eV and 3.4 at 7.2 eV. For light polarised along c, the ε₂ of the transitions between bands is already over 1 at 0.3 eV, the lowest energy that is looked at, so no onset is given. But it falls under 1 higher up. Counting only energies below 5 eV, it stays there longest from 1.70 eV, and that stretch ends at 2.81 eV. It stays under 1 from the plasmon up to 1.49 eV, which is a clear window of 0.30 eV.", "At 633 nm, depending on the polarisation, it reflects 14% across c and 6% along c, a contrast of 7 points by the unrounded values.", "Between 0.5 and 5 eV, a small sphere of it in water absorbs with its most prominent peak at 0.93 eV, where its cross-section for each volume is 28 μm² per μm³ and ε is −3.3 + 1.6i for the polarisation that absorbs most. The sphere's plasmon needs ε₁ near −3.5 and a small ε₂.", "From 0.38 eV to 1.18 eV, ε₁ is negative for one polarisation and positive for another. But to count as hyperbolic it has to be larger in size than ε₂ in both, and no such range is 0.05 eV wide. Within that stretch it comes nearest at 1.12 eV, where ε is 2.0 + 3.7i across c and −0.66 + 1.1i along c.", "The remaining notes are on the crystal's structure and ground state.", "The crystal's relaxation began in space group C2 with 9 atoms in the primitive cell, and ended within 0.03 Å of the higher symmetry of space group P312."]}, "run_times": {"this_property": ["r²SCAN single point with independent-particle optics (9 atoms, 864 k-points, 216-point k-mesh for the optics, 75 bands, k·p interpolation between the k-points, spin-polarised): 77 s on 16 vCPUs (Intel Xeon)."]}}